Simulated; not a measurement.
{"formula": "Hf3Co2Ir", "space_group": "P4/mmm", "property": "optical response and colour of a metal", "method": {"name": "r²SCAN", "program": "dft", "known_error": "In our tests on 21 metals, its reflectance near 633 nm missed the measured one by 4 percentage points in the median, but by 19 to 28 in copper, TiN and AuAl₂, and in an earlier test by 38 in VN."}, "notes": ["The spectrum is that of independent particles, without local fields or spin–orbit coupling. The free electrons' damping isn't calculated, but taken as 0.1 eV. The transitions between bands are smeared by 0.1 eV, and their lifetimes, which would smooth peaks and dips, are left out.", "A reflectance is a flat surface's at normal incidence, and the colour is that of its mirror reflection in daylight. They and ε are means over polarisations. The film is free-standing and has that mean ε, and the sunlight is AM1.5G. The sphere is far smaller than the wavelength, and a value for a range is a mean over photon energy. The dip is the lowest clear local minimum from 390 to 750 nm, and its place is only rough.", "These are the figures of the magnetic order that is given, and can change much with that order. The plasma energy and colour can be far off if the moments are false.", "The lowest plasmon is taken as the first energy at which ε₁ rises through zero with an ε₂ under 2, or under 5 if that zero is sharp. The strongest peak of energy loss can lie far higher. Over 8 eV ε₁ often grazes zero, so the plasmon can be many eV wide, and another zero could have counted. Its energy hasn't been tested against measurement.", "The remaining notes are on the crystal's structure and ground state.", "r²SCAN puts the magnetic metals Cr, Fe and Co too low in energy beside many of their compounds, so one that has been made can seem unstable, most of all where that element is among its competing phases.", "r²SCAN can give a metal moments that are too large, or that the real one lacks, and can choose the wrong order."], "values": {"unscreened_plasma_energy_of_free_electrons_eV": 4.28, "least_unscreened_plasma_energy_over_polarisations_eV": 3.07, "polarisation_of_plasmon_and_onset": "across c", "lowest_plasmon_eV": 15.89, "interband_onset_eV": null, "reflectance_percent": {"450 nm": 46, "550 nm": 42, "633 nm": 42, "650 nm": 42}, "permittivity_at_633_nm": {"ε1": 6.8, "ε2": 14}, "dip_in_reflectance": {"wavelength_nm": 700, "reflectance_percent": 42}, "interband_ε2": {"0.5 eV": 50, "0.75 eV": 26, "1 eV": 19, "1.25 eV": 18, "1.5 eV": 13, "2 eV": 14, "3 eV": 16, "5 eV": 13}, "colour_CIELAB": {"L*": 71, "a*": 1, "b*": -4, "C*": 4}, "sunlight_absorbed_by_an_opaque_piece_percent": 49, "daylight_through_a_10_nm_film_percent": 30, "width_of_hyperbolic_range_eV": 0.0, "absorption_of_a_small_sphere_in_water_um2_per_um3": {"400 to 700 nm": 11, "700 to 1350 nm": 8.0}, "mean_interband_ε2_from_800_to_2500_nm": 22}, "structure": {"cell": {"a": 3.217, "c": 9.553}, "sites": [["Hf", "1a", 0, 0, 0], ["Hf", "2g", 0, 0, 0.3272], ["Co", "2h", 0.5, 0.5, 0.1666], ["Ir", "1d", 0.5, 0.5, 0.5]], "relaxed_in": "r²SCAN", "starting_structure": "a calculated one from the Alexandria database"}, "ground_state": {"method": "r²SCAN", "program": "dft", "energy_above_hull_meV_per_atom": 22, "magnetic_order": "ferromagnetic"}, "notes_on_the_results": {"notes": ["The free electrons' plasma energy is 4.28 eV (4.8 across c and 3.1 along c). The plasmon is given for light polarised across c, where the crystal conducts best. That polarisation's ε₁ first rises through zero at 1.57 eV, but with an ε₂ of 11 that is too damped to count as a plasmon. The lowest zero that is sharp, or has little loss, is the plasmon at 15.89 eV.", "Up to 8 eV, the mean ε₂ of the transitions between bands has a local peak of 16 at 2.9 eV. For light polarised across c, the ε₂ of the transitions between bands is already over 1 at 0.3 eV, the lowest energy that is looked at, so no onset is given. A clear window, in which it stays under 1 just above the plasmon, is looked for only where the plasmon lies under 5 eV.", "At 633 nm, depending on the polarisation, it reflects 40% across c and 46% along c, a contrast of 6 points.", "The absorption of a small sphere of it in water has no strong, clear peak between 0.5 and 5 eV, but rises to 38 μm² per μm³ by 5 eV. The sphere's plasmon needs ε₁ near −3.5 and a small ε₂.", "From 0.88 eV to 1.56 eV, ε₁ is negative for one polarisation and positive for another, and that is the widest of several such stretches. But to count as hyperbolic it has to be larger in size than ε₂ in both, and no such range is 0.05 eV wide. Within that stretch it comes nearest at 1.41 eV, where ε is −3.4 + 14i across c and 4.4 + 19i along c."]}, "run_times": {"this_property": ["r²SCAN single point with independent-particle optics (6 atoms, 1,024 k-points, 130 bands, k·p interpolation between the k-points, spin-polarised): 4.7 min on 4 vCPUs (Intel Xeon)."]}}